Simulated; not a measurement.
{"material": "amorphous SiO₂/largely crystalline HfO₂ with an oxide layer of La, at 3.6×10¹⁴ cations/cm²", "family": "thinner and thicker dipole layers between amorphous silica and largely crystalline hafnia", "design": {"dopant": "La", "codopant": null, "share": 50, "cations": 4}, "added_cations_1e14_per_cm2": {"La": 3.63}, "method": "Learned potentials made this structure. NEP89 quenched the two films, and PET-MAD relaxed them, and then, with every mass set to 25 u, melted the middle of the stack at 5000 K, held it at 3200 K for 4.5 ps, cooled it to 1400 K in 9 ps and then to 100 K, and relaxed it. r²SCAN at 500 eV (PAW, Γ point, dipole correction) then relaxed it for up to 12 steps, towards 0.12 eV/Å. Atoms tagged 0 stayed where the potentials put them, and those tagged 2 moved as one body. The undoped stacks' and crystalline oxides' values were calculated beforehand in the DFT code, with the same PAW files. A threshold shift is the vacuum step of a blank, which is the same stack with a layer of HfO₂, less this stack's. The blank's layer has as many cations as this one. What HSE06 adds to the blank is taken from a blank with eight. No cell was tested for whether bonds still join the silica to the hafnia.", "check_against_measurements": "At this dose the method failed its check. With La, Al and Y, mean shifts from the blank were 0.165 V off, where predicting no shift gives 0.166, though the three came out in the measured order. From the stack with no layer, which wasn't the check's zero, they were 0.05 V off. The measured values were interpolated or scaled from other doses, and the other elements and quantities are unchecked at this one. Measured with La alone, in other stacks: −55 mV for each 10¹⁴/cm² (Suarez-Segovia et al., IEEE Electron Device Letters), and −0.35 V from a cap of unknown dose (Sato et al., VLSI Symposium 2008).", "limits": "There is no silicon channel, gate metal or fixed charge, and the layer was put at the interface by hand. The potentials have no explicit long-range electrostatics. PET-MAD's energies favour large dipoles more than r²SCAN's do, so it probably exaggerates differences between layers. The slab's free faces can set its gap. The melt's height is fixed by an assumed volume for each oxide, which the added thickness mostly repeats.", "note": "This is one small glass. Its step scatters from glass to glass by 0.6 to 1.2 V, depending on the layer, so only the mean of many is a prediction. A state's shares are as the DFT code divides it among the atoms, and another division would give other shares.", "zero_of_the_shifts": "The blank only adds HfO₂ to HfO₂, which should shift nothing, yet its vacuum step lies 0.21 ± 0.05 V from that of the stack with no layer, for an unknown cause. So the zero of these shifts is unsure by about that much, and those from the blank were mostly more negative than the measured ones.", "threshold_shift_of_all_cells_V": {"mean": -0.358, "standard_error": 0.069, "cells": 128, "mean_from_the_stack_with_no_layer": -0.145}, "r2SCAN": {"vacuum_step_hafnia_less_silica_eV": -2.058, "slab_gap_eV": 3.436, "highest_filled_state_shares": {"O": 0.94, "Si": 0.04, "Hf": 0.0, "La": 0.02}, "lowest_empty_state_shares": {"O": 0.39, "Si": 0.0, "Hf": 0.6, "La": 0.0}, "threshold_shift_V": 0.745, "largest_force_left_eV_per_angstrom": 0.054, "dopants": {"La": {"effective_coordination_number": 4.83, "oxygen_bond_angstrom": 2.397, "share_of_its_oxygens_on_Si": 0.22, "share_of_its_oxygens_on_Hf": 0.78}}, "Si_O_Si_bridges": 42, "oxygens_on_one_Si": 12, "O_O_bonds": 0}, "structure_from_the_learned_potentials": {"cell_angstrom": [10.5, 10.5, 28.0], "elements": "O Si O Si O O O Si Si Si Si O O O O O O O Si O O O O O O O O Si Si O O O Si Si Si Si O O O O O Si O Si Si O O Si O O O Si Si Si O O Si O O O O O O O O O O Si Si O O Si O O O O Hf O Hf O Hf O O O O O O O Hf O O O O Hf O Hf Hf Hf Hf Hf O O O O O O O O Hf Hf O O O O O O O O Hf Hf O O Hf O Hf O O Hf O Hf O Hf O O Hf O Hf O Hf Hf O Hf O O La O La O O O O La La O", "tags": "1110001101110111100011001101110100101100111100011110000000010000010000011221121111111212211212212211222212111121112221121222222221121121221211221111111111", "positions_angstrom": [[7.456, 7.501, 12.152], [3.001, 4.975, 14.211], [7.058, 2.603, 10.157], [8.991, 2.382, 6.401], [5.299, 9.043, 7.3], [9.316, 6.219, 5.315], [1.62, 5.018, 15.072], [10.246, 2.344, 12.621], [4.609, 7.704, 7.883], [1.695, 4.569, 11.435], [7.322, 3.077, 11.713], [1.719, 10.058, 10.168], [9.418, 9.768, 7.663], [0.528, 3.597, 11.981], [6.885, 5.627, 9.601], [5.346, 6.13, 11.653], [4.291, 5.202, 9.537], [3.86, 3.095, 8.189], [1.38, 1.75, 6.76], [6.755, 5.609, 5.308], [2.8, 4.604, 12.626], [4.919, 7.637, 9.472], [10.026, 8.776, 5.314], [5.055, 3.831, 6.049], [7.522, 4.676, 12.035], [8.64, 0.51, 9.997], [8.08, 2.36, 7.755], [5.428, 6.185, 10.051], [10.375, 6.952, 10.908], [10.05, 7.725, 12.289], [10.437, 7.407, 7.513], [6.14, 2.552, 12.681], [5.292, 5.45, 5.981], [2.692, 6.386, 6.332], [2.578, 0.757, 9.424], [8.342, 5.941, 8.941], [6.35, 5.945, 14.04], [9.534, 5.793, 10.048], [0.071, 2.704, 6.674], [8.96, 0.892, 5.697], [2.068, 4.131, 9.914], [3.526, 10.069, 14.064], [1.218, 6.134, 11.322], [1.847, 0.324, 11.619], [9.948, 10.167, 6.164], [8.339, 5.241, 7.5], [8.464, 3.611, 5.482], [7.672, 1.44, 9.121], [9.207, 5.925, 14.574], [0.406, 0.898, 12.117], [4.123, 3.977, 14.812], [4.161, 2.634, 6.666], [5.199, 0.071, 7.815], [8.218, 5.172, 5.881], [0.951, 0.298, 6.162], [2.693, 2.35, 5.995], [10.4, 7.28, 5.882], [2.547, 5.174, 7.425], [3.906, 0.121, 8.794], [10.355, 8.297, 9.935], [8.208, 7.57, 8.782], [5.4, 6.366, 7.348], [3.919, 6.022, 5.298], [6.625, 0.3, 8.523], [1.715, 1.569, 8.324], [2.776, 1.513, 10.904], [4.995, 1.237, 6.689], [9.597, 8.398, 8.512], [3.162, 4.442, 8.753], [3.12, 7.67, 7.226], [1.366, 6.71, 5.48], [6.783, 6.088, 12.441], [6.932, 7.101, 16.176], [1.828, 9.726, 22.698], [1.828, 6.228, 22.702], [0.052, 9.781, 19.004], [6.609, 7.961, 18.007], [1.826, 2.726, 22.698], [5.321, 2.473, 14.473], [10.477, 6.015, 19.06], [6.88, 2.559, 17.284], [3.522, 6.523, 14.394], [5.45, 2.709, 19.028], [5.345, 1.592, 16.474], [8.162, 2.709, 18.903], [4.233, 4.479, 20.689], [8.109, 0.085, 13.84], [9.482, 4.484, 20.687], [2.978, 7.977, 22.274], [9.193, 4.599, 16.996], [3.978, 1.095, 14.092], [9.486, 7.976, 20.689], [2.516, 9.902, 12.767], [2.975, 0.977, 22.271], [6.753, 0.979, 20.885], [9.688, 7.928, 18.56], [0.392, 9.726, 21.169], [5.643, 6.228, 21.173], [8.575, 4.744, 18.838], [1.217, 9.624, 16.712], [9.479, 0.983, 20.686], [1.508, 4.479, 20.884], [9.519, 9.73, 22.637], [9.517, 2.731, 22.638], [0.447, 0.943, 16.918], [9.52, 6.228, 22.644], [0.461, 7.761, 16.988], [6.524, 4.585, 17.625], [5.168, 7.431, 14.967], [3.697, 7.874, 18.652], [6.757, 4.48, 20.882], [8.727, 2.368, 12.116], [8.373, 1.226, 16.849], [4.695, 7.906, 16.898], [4.229, 0.978, 20.688], [7.08, 6.228, 22.701], [4.27, 9.729, 22.646], [2.634, 9.488, 18.227], [7.749, 5.297, 15.606], [8.224, 0.979, 22.27], [2.986, 6.012, 18.316], [4.27, 6.226, 22.642], [8.229, 7.977, 22.272], [1.512, 7.978, 20.882], [2.975, 4.476, 22.272], [7.076, 2.73, 22.699], [6.76, 7.977, 20.884], [5.639, 2.729, 21.172], [7.078, 9.727, 22.699], [4.575, 4.582, 18.566], [10.453, 9.526, 15.062], [5.64, 9.727, 21.173], [5.39, 9.396, 18.969], [7.056, 3.338, 15.364], [0.39, 2.729, 21.169], [0.322, 2.745, 19.028], [8.227, 4.479, 22.272], [1.504, 0.978, 20.882], [9.661, 1.22, 18.519], [0.392, 6.229, 21.173], [3.183, 3.37, 17.823], [9.373, 0.7, 15.133], [4.234, 7.984, 20.691], [4.266, 2.728, 22.641], [8.464, 9.594, 11.84], [8.205, 9.098, 17.904], [0.441, 7.177, 14.357], [7.999, 6.666, 18.757], [10.263, 2.227, 14.228], [5.399, 6.48, 19.094], [4.828, 9.086, 13.999], [3.853, 1.092, 18.237], [1.235, 4.587, 17.405], [2.697, 9.658, 15.402]]}, "structure_after_r2SCAN": {"cell_angstrom": [10.5, 10.5, 28.0], "elements": "O Si O Si O O O Si Si Si Si O O O O O O O Si O O O O O O O O Si Si O O O Si Si Si Si O O O O O Si O Si Si O O Si O O O Si Si Si O O Si O O O O O O O O O O Si Si O O Si O O O O Hf O Hf O Hf O O O O O O O Hf O O O O Hf O Hf Hf Hf Hf Hf O O O O O O O O Hf Hf O O O O O O O O Hf Hf O O Hf O Hf O O Hf O Hf O Hf O O Hf O Hf O Hf Hf O Hf O O La O La O O O O La La O", "tags": "1110001101110111100011001101110100101100111100011110000000010000010000011221121111111212211212212211222212111121112221121222222221121121221211221111111111", "positions_angstrom": [[7.464, 7.442, 12.128], [3.164, 4.936, 14.105], [7.1, 2.591, 10.107], [8.991, 2.382, 6.401], [5.299, 9.043, 7.3], [9.316, 6.219, 5.315], [1.788, 4.975, 14.963], [10.314, 2.309, 12.596], [4.609, 7.704, 7.883], [1.734, 4.551, 11.413], [7.411, 3.033, 11.644], [1.726, 10.039, 10.147], [9.418, 9.768, 7.663], [0.597, 3.564, 11.977], [6.884, 5.626, 9.588], [5.379, 6.062, 11.645], [4.281, 5.202, 9.541], [3.86, 3.095, 8.189], [1.38, 1.75, 6.76], [6.755, 5.609, 5.308], [2.912, 4.586, 12.526], [4.922, 7.631, 9.478], [10.026, 8.776, 5.314], [5.055, 3.831, 6.049], [7.615, 4.625, 11.949], [8.661, 0.482, 9.962], [8.08, 2.36, 7.755], [5.429, 6.173, 10.042], [10.387, 6.936, 10.888], [10.044, 7.72, 12.254], [10.437, 7.407, 7.513], [6.236, 2.485, 12.599], [5.292, 5.45, 5.981], [2.692, 6.386, 6.332], [2.577, 0.752, 9.414], [8.342, 5.941, 8.941], [6.459, 5.797, 13.97], [9.547, 5.783, 10.033], [0.071, 2.704, 6.674], [8.96, 0.892, 5.697], [2.043, 4.134, 9.881], [3.664, 10.005, 13.958], [1.217, 6.114, 11.364], [1.899, 0.28, 11.603], [9.948, 10.167, 6.164], [8.339, 5.241, 7.5], [8.464, 3.611, 5.482], [7.694, 1.42, 9.093], [9.364, 5.806, 14.417], [0.475, 0.853, 12.139], [4.261, 3.908, 14.697], [4.161, 2.634, 6.666], [5.199, 0.071, 7.815], [8.218, 5.172, 5.881], [0.951, 0.298, 6.162], [2.693, 2.35, 5.995], [10.4, 7.28, 5.882], [2.547, 5.174, 7.425], [3.906, 0.121, 8.794], [10.382, 8.274, 9.916], [8.208, 7.57, 8.782], [5.4, 6.366, 7.348], [3.919, 6.022, 5.298], [6.625, 0.3, 8.523], [1.715, 1.569, 8.324], [2.8, 1.49, 10.895], [4.995, 1.237, 6.689], [9.597, 8.398, 8.512], [3.162, 4.442, 8.753], [3.12, 7.67, 7.226], [1.366, 6.71, 5.48], [6.843, 6.0, 12.373], [7.148, 7.018, 16.018], [2.033, 9.612, 22.541], [2.034, 6.115, 22.545], [0.256, 9.66, 18.84], [6.827, 7.844, 17.849], [2.032, 2.612, 22.541], [5.449, 2.394, 14.383], [10.686, 5.898, 18.914], [7.066, 2.44, 17.149], [3.71, 6.469, 14.299], [5.657, 2.598, 18.88], [5.53, 1.463, 16.338], [8.357, 2.604, 18.766], [4.438, 4.365, 20.532], [8.22, 0.018, 13.817], [9.688, 4.37, 20.53], [3.184, 7.863, 22.117], [9.38, 4.488, 16.851], [4.101, 1.035, 13.958], [9.692, 7.862, 20.532], [2.6, 9.825, 12.707], [3.181, 0.863, 22.114], [6.959, 0.865, 20.728], [9.892, 7.805, 18.406], [0.598, 9.613, 21.012], [5.849, 6.114, 21.016], [8.768, 4.628, 18.689], [1.391, 9.522, 16.612], [9.685, 0.869, 20.529], [1.713, 4.365, 20.727], [9.724, 9.617, 22.48], [9.722, 2.617, 22.481], [0.644, 0.851, 16.8], [9.726, 6.114, 22.487], [0.668, 7.629, 16.838], [6.725, 4.48, 17.488], [5.364, 7.382, 14.826], [3.913, 7.768, 18.496], [6.963, 4.366, 20.726], [8.813, 2.328, 12.049], [8.548, 1.09, 16.75], [4.904, 7.823, 16.743], [4.434, 0.864, 20.531], [7.285, 6.114, 22.544], [4.475, 9.615, 22.489], [2.834, 9.373, 18.11], [7.922, 5.186, 15.459], [8.43, 0.865, 22.113], [3.211, 5.906, 18.158], [4.475, 6.112, 22.485], [8.434, 7.864, 22.115], [1.718, 7.864, 20.725], [3.181, 4.362, 22.115], [7.282, 2.616, 22.542], [6.965, 7.863, 20.727], [5.845, 2.616, 21.015], [7.284, 9.613, 22.542], [4.773, 4.473, 18.407], [10.647, 9.435, 14.963], [5.846, 9.613, 21.016], [5.602, 9.281, 18.824], [7.218, 3.222, 15.246], [0.596, 2.615, 21.012], [0.514, 2.651, 18.882], [8.432, 4.365, 22.115], [1.71, 0.864, 20.725], [9.856, 1.122, 18.384], [0.598, 6.115, 21.016], [3.379, 3.255, 17.688], [9.549, 0.598, 15.05], [4.44, 7.87, 20.534], [4.472, 2.614, 22.484], [8.435, 9.552, 11.794], [8.423, 8.975, 17.74], [0.591, 7.113, 14.223], [8.206, 6.555, 18.615], [10.322, 2.216, 14.202], [5.61, 6.368, 18.941], [4.964, 9.025, 13.845], [4.038, 0.974, 18.083], [1.426, 4.503, 17.267], [2.899, 9.609, 15.337]]}, "run_times": ["melt and quench of 2 cells with the learned potential PET-MAD, 64 runs (154 atoms): 1,943 to 4,357 s each on 4 vCPUs (AMD EPYC, Intel Xeon).", "r²SCAN relaxation, 128 runs (154 atoms): 103 to 865 s each on 16 vCPUs (AMD EPYC, Intel Xeon).", "HSE06 single point, 4 runs (154 atoms): 361 to 417 s each on 16 vCPUs (AMD EPYC)."]}